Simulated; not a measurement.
{"formula": "C10H6O6", "space_group": "C2/c", "property": "orbital make-up of the electronic states", "method": {"name": "r²SCAN+rVV10, with Löwdin's projections of the states", "program": "our DFT code", "known_error": "In our tests on 61 crystals, our DFT code and VASP agreed within 0.05 eV on a centre and 1 point on a share nine times in ten, but another choice of orbitals often changes a share by 10 to 60% of itself, and typically moves a centre by 0.1 eV, or by 0.3 for an early metal's d and 0.7 for a metal's p."}, "notes": ["Our DFT code projects the states on free atoms' orbitals, made orthogonal by Löwdin's method, and our own script averages over energy, so counts and shares are approximate.", "A shell's centre is the mean energy of the middle 80% of its filled states, over all its element's atoms, and its marks are the means around their 10% and 90% points. Its count includes its share of the bonds, so a formally empty shell has one too.", "Energies are from the valence-band top, and states are counted down to −12 eV. A shell may have gaps between its marks, so its centre is a mean and needn't be a level. Weight in a distant band can pull a mark far out, and the centre too.", "The shares of the highest filled and the lowest empty state are means over any states that are degenerate with them. Those within 0.3 eV can differ, since a flatter band nearby can outweigh that state.", "The rest of the states lies in shells that aren't named, such as most elements' outer s, or in no orbital, as between the atoms.", "The remaining notes are on the crystal's structure and ground state.", "In a crystal of molecules, the gap in r²SCAN+rVV10 was typically 35 to 45% narrower than by G₀W₀ in our tests."], "caution": "Some of these results are doubtful; see the notes after them.", "values": {"filled_shells": {"C 2p": {"electrons_per_atom": 2.4, "centre_eV": -5.44, "lower_mark_eV": -10.0, "upper_mark_eV": -1.1}, "H 1s": {"electrons_per_atom": 0.6, "centre_eV": -7.09, "lower_mark_eV": -10.3, "upper_mark_eV": -4.6}, "O 2p": {"electrons_per_atom": 4.4, "centre_eV": -4.88, "lower_mark_eV": -9.0, "upper_mark_eV": -1.8}}, "shares_within_0.3_eV_of_the_valence_band_top_percent": {"C 2p": 92, "O 2p": 7, "the rest": 1}, "shares_within_0.3_eV_of_the_conduction_band_bottom_percent": {"C 2p": 67, "O 2p": 30, "the rest": 3}, "shares_of_the_highest_filled_state_percent": {"C 2p": 95, "O 2p": 4, "the rest": 1}, "shares_of_the_lowest_empty_state_percent": {"C 2p": 66, "O 2p": 30, "the rest": 3}}, "structure": {"cell": {"a": 12.853, "b": 6.595, "c": 10.053, "beta": 96.89}, "sites": [["C", "8f", 0.0457, 0.0762, 0.2158], ["C", "8f", 0.0529, 0.2615, 0.5893], ["C", "8f", 0.0921, 0.066, 0.6411], ["C", "8f", 0.1861, 0.0237, 0.1064], ["C", "8f", 0.1899, 0.2129, 0.1588], ["H", "8f", 0.0643, 0.4394, 0.9392], ["H", "8f", 0.2417, 0.0471, 0.5488], ["H", "8f", 0.2439, 0.3374, 0.1578], ["O", "8f", 0.0428, 0.3095, 0.8898], ["O", "8f", 0.1048, 0.2479, 0.2248], ["O", "8f", 0.1074, 0.3693, 0.5246]], "relaxed_in": "r²SCAN+rVV10", "starting_structure": "a measured one from the Crystallography Open Database"}, "ground_state": {"method": "r²SCAN+rVV10", "program": "our DFT code", "energy_above_hull_meV_per_atom": 250, "magnetic_order": "none"}, "notes_on_the_results": {"notes": ["What a shell has below the lowest energy that is counted, as in the 2s bands of N, O and F, is left out, so its count can be short. That limit may run through a band here, so the marks and centres of H 1s may depend on it.", "The remaining notes are on the crystal's structure and ground state.", "Its volume ends 8% smaller than in the measured structure from which it began. The calculation leaves out thermal and zero-point expansion."]}, "run_times": {"this_property": ["Our DFT code, r²SCAN+rVV10 single point with density of states (44 atoms, 75 k-points, 600-point k-mesh for the density of states): 69 s on 16 vCPUs (AMD EPYC)."]}}